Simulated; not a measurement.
{"formula": "CaPt(PO4)2", "space_group": "P-3", "property": "refractive index and optical absorption", "method": {"name": "r²SCAN by independent particles, moved to HSE06's gap, without excitons, local fields, phonons or spin–orbit coupling", "program": "dft", "known_error": "In our tests on 54 crystals with direct gaps over 1.2 eV, it missed the refractive index measured below the gap by 3% on average, while Abbe numbers were about a quarter too high, and absorption near the edge was often only half the measured."}, "notes": ["If p, d or f levels of Pt form a band edge, spin–orbit coupling mixes them, which can brighten a weak or forbidden transition, though not one that parity forbids.", "If this gap lies between the filled and the empty d levels of Pt, excitations within that shell can absorb light far below it.", "The onsets share the error of HSE06's gap. We have no test on such crystals, and in our tests on nine compounds of Pd, Pt or Ir without moments, none an oxide, fluoride or chloride, HSE06 missed the measured gap by 0.3 eV on average, either way.", "Coordinates of k are in the reciprocal axes of the conventional cell.", "The remaining notes are on the crystal's structure and ground state.", "In our tests on compounds of Rh, Ir, Pd, Pt or Au with oxygen or a halogen, the gap in r²SCAN was typically 30 to 50% narrower than HSE06's, which may itself be too wide."], "structure": {"cell": {"a": 4.709, "c": 7.213}, "sites": [["Ca", "1a", 0, 0, 0], ["Pt", "1b", 0, 0, 0.5], ["P", "2d", "1/3", "2/3", 0.2553], ["O", "2d", "1/3", "2/3", 0.0465], ["O", "6g", 0.0369, 0.3375, 0.3206]], "relaxed_in": "r²SCAN", "starting_structure": "a calculated one from the Alexandria database"}, "values": {"refractive_index_at_long_wavelengths": 1.94, "electronic_permittivity": 3.76, "refractive_index_at_589_nm": 1.99, "refractive_index_at_589_nm_by_polarisation": {"across c": 1.95, "along c": 2.05}, "birefringence_at_long_wavelengths": 0.089, "birefringence_at_589_nm": 0.099, "abbe_number": 25, "onset_of_direct_absorption_at_1_per_μm_eV": 4.45, "onset_above_band_gap_eV": 0.15, "onset_of_direct_absorption_at_10_per_μm_eV": 4.48, "direct_absorption_at_589_nm_per_μm": 0, "efficiency_of_an_ideal_solar_cell_0.5_μm_thick_by_direct_absorption_percent": 0.0}, "ground_state": {"method": "r²SCAN", "program": "dft", "energy_above_hull_meV_per_atom": 62, "magnetic_order": "none"}, "notes_on_the_results": {"notes": ["Every transition is moved up by 1.35 eV, which makes the least direct gap 4.45 eV, as in HSE06. The band gap in HSE06 is 4.30 eV, and without phonons nothing is absorbed between the two.", "The transition across r²SCAN's least direct gap, at a point near k = (0.2, 0.16, 0.43), is weak: its Kane energy 2|p|²/m is 0.08 eV, as a mean over polarisations (0.09 across c and 0.06 along c). The first transition at that point whose mean Kane energy is 1 eV or more lies 2.43 eV higher. But absorption is strong just above that gap, so the transition across the least direct gap doesn't describe the edge.", "Up to 11 eV, the mean ε₂, smoothed by 0.1 eV, has 5 peaks, of which the lowest in energy and the most prominent are 3.4 at 4.8 eV, 4.2 at 5.7 eV, 3.5 at 7.1 eV and 3.2 at 10.8 eV."]}, "run_times": {"this_property": ["HSE06 single point with band energies (12 atoms, 81 k-points, bands at 8 k-points): 18 s on 16 vCPUs (AMD EPYC).", "r²SCAN single point with independent-particle optics (12 atoms, 150 k-points, 75-point k-mesh for the optics, 86 bands, k·p interpolation between the k-points): 28 s on 4 vCPUs (AMD EPYC).", "r²SCAN single point with independent-particle optics (12 atoms, 150 k-points, 1 k-point for the optics, 29 empty bands): 11 s on 4 vCPUs (AMD EPYC).", "Together these used 7.4 vCPU-minutes."]}}